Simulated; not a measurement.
{"formula": "CaMn(PO4)2", "space_group": "C2/m", "property": "relaxed structure and formation energy", "method": {"name": "r²SCAN+U (U = 1.7 eV on Mn)", "program": "dft", "known_error": "On oxides and halides with a U in our tests, it missed measured formation enthalpies by 0.03 eV per atom and volumes by 1% on average. Its competing phases and elements may have used any of our builds. Put on one zero, their energies agreed within 0.13 meV per atom in nine of ten, but about one magnetic run in fifty ended in another state."}, "notes": ["The hull is built from a list of measured and predicted phases of these elements, in the same method. Most of those were relaxed by a learned potential and then loosely by DFT, which in a few left the potential's cell as it was.", "The energies of the metals with a U, and of O₂, F₂ and Cl₂, each have a shift that is fitted to measured formation enthalpies.", "A label such as O1 counts that element's sites, in the structure's order.", "The formation energy is relative to fcc Ca, Mn's fitted energy, black P (measured enthalpies usually start from red P or else from white P, which lies higher) and O₂'s fitted energy.", "Our list of phases has no other structure of this formula, so none was compared.", "Its gap is called direct or indirect in the zone of the magnetic cell, which is twice as large as the crystal's primitive cell and folds its bands.", "In our tests on oxides, the gap in r²SCAN with a U missed measured ones by 0.5 eV on average, and was about as often too wide as too narrow.", "r²SCAN+U can choose the wrong magnetic order, or give one to a crystal that really has none."], "caution": "Some of these results are doubtful; see the notes after them.", "structure": {"cell": {"a": 7.771, "b": 5.142, "c": 6.946, "beta": 92.45}, "sites": [["Ca", "2a", 0, 0, 0], ["Mn", "2c", 0, 0, 0.5], ["P", "4i", 0.3637, 0, 0.7163], ["O", "4i", 0.2356, 0, 0.5435], ["O", "4i", 0.2932, 0, 0.9141], ["O", "8j", 0.0201, 0.2528, 0.3003]], "relaxed_in": "r²SCAN+U (U = 1.7 eV on Mn)", "before_relaxation": {"source": "a calculated one from the Open Quantum Materials Database", "space_group": "C2/m", "cell": {"a": 7.778, "b": 5.169, "c": 6.871, "beta": 92.31}, "sites": [["Ca", "2a", 0, 0, 0], ["Mn", "2c", 0, 0, 0.5], ["P", "4i", 0.3633, 0, 0.7209], ["O", "4i", 0.2377, 0, 0.5432], ["O", "4i", 0.2923, 0, 0.9224], ["O", "8j", 0.0195, 0.2533, 0.2947]]}}, "values": {"formation_energy_eV_per_atom": -2.591, "energy_above_hull_meV_per_atom": 0, "band_gap_eV": 1.92, "gap_is_direct": false, "least_direct_gap_eV": 1.94, "density_g_per_cm3": 3.41, "volume_Å3_per_atom": 11.55, "magnetic_order": "antiferromagnetic", "kind_of_order_is_decided_in_this_method": true, "net_moment_μB_per_formula_unit": 0.0, "dimensions_of_bonding": 3, "is_polar": false, "nearest_neighbours_Å": {"P–O": 1.5, "Mn–O": 1.84, "Ca–O": 2.38}, "neighbours": {"Ca": "10 O (2 at 2.38, 4 at 2.46 and 4 at 3.08 Å)", "Mn": "6 O (2 at 1.84 and 4 at 1.91 Å) [MnO₆ octahedron, angles 86 to 94°]", "P": "4 O (1 at 1.50, 1 at 1.53 and 2 at 1.57 Å)", "O1": "1 P at 1.53 Å and 1 Mn at 1.84 Å (P–O–Mn 138°)", "O2": "1 P at 1.50 Å and 3 Ca (1 at 2.38 and 2 at 3.08 Å)", "O3": "1 P at 1.57 Å, 1 Mn at 1.91 Å (P–O–Mn 132°) and 1 Ca at 2.46 Å"}, "shortest_distances_of_other_pairs_Å": {"Ca–P": 3.38, "Ca–Mn": 3.47}, "lowest_mixture_of_other_formulas": [{"formula": "MnPO4", "space_group": "P2_1/c", "share_of_atoms": 0.5, "formation_energy_eV_per_atom": -2.34, "structure_is_by_analogy": true}, {"formula": "Ca2P2O7", "space_group": "P4_1", "share_of_atoms": 0.458, "formation_energy_eV_per_atom": -3.098}, {"formula": "O2", "share_of_atoms": 0.042}], "energy_above_that_mixture_meV_per_atom": -2}, "notes_on_the_results": {"notes": ["A learned potential took the relaxation's first steps, and DFT finished it. Its relaxation looked for no distortion of lower symmetry, except any that an order of spins or orbitals brings. A separate calculation of its harmonic phonons, in the same method, gave an imaginary mode. That may mean that the crystal would distort at 0 K, but in a metal or a magnet it can also be only an error of that calculation. These values are for the structure as given.", "Through its 10 O, Ca shares edges with 6 Ca, 2 Mn and 4 P, and corners with 2 P. Through its 6 O, Mn shares edges with 2 Ca, and corners with 6 P. Through its 4 O, P shares edges with 2 Ca, and corners with 1 Ca and 3 Mn.", "The relaxed crystal is itself among the listed phases, one from OQMD.", "Occupations of the d shells' natural orbitals, out of 1 for each spin, with U = 1.7 eV on Mn: Mn, majority 0.99 × 3, 0.46, 0.45 and minority 0.31, 0.30, 0.15, 0.13, 0.10."]}, "run_times": {"relaxation_and_ground_state": ["The learned potential PET-OMat, first guess at the structure, which DFT may not use (12 atoms): 10 s on 4 vCPUs (Intel Xeon).", "r²SCAN+U single point, 9 runs: from 6 s (12 atoms, 48 k-points, light settings) to 14 s (24 atoms, 24 k-points, spin-polarised, light settings) on 4 vCPUs (AMD EPYC), summing to 91 s.", "r²SCAN+U single point, 5 runs (spin-polarised): from 6 s (24 atoms, 24 k-points, light settings) to 20 s (24 atoms, 144 k-points) on 16 vCPUs (AMD EPYC), summing to 54 s.", "r²SCAN+U relaxation (12 atoms, 60 k-points, spin-polarised, 7 steps): 10 s on 16 vCPUs (AMD EPYC).", "r²SCAN+U single point with band energies, 3 runs (24 atoms, 144 k-points, spin-polarised): from 21 s (bands at 45 k-points) to 57 s (bands at 171 k-points) on 16 vCPUs (AMD EPYC), summing to 1.7 min.", "Together these used 52 vCPU-minutes."]}}